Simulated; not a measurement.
{"formula": "PtGaGe", "space_group": "F-43m", "property": "orbital make-up of the electronic states", "method": {"name": "r²SCAN, with Löwdin's projections of the states", "program": "our DFT code", "known_error": "In our tests on 61 crystals, our DFT code and VASP agreed within 0.05 eV on a centre and 1 point on a share nine times in ten, but another choice of orbitals often changes a share by 10 to 60% of itself, and typically moves a centre by 0.1 eV, or by 0.3 for an early metal's d and 0.7 for a metal's p."}, "notes": ["Our DFT code projects the states on free atoms' orbitals, made orthogonal by Löwdin's method, and our own script averages over energy, so counts and shares are approximate.", "A shell's centre is the mean energy of the middle 80% of its filled states, over all its element's atoms, and its marks are the means around their 10% and 90% points. Its count includes its share of the bonds, so a formally empty shell has one too.", "Energies are from the Fermi level, and states are counted down to −12 eV, or −17 for Ga 4s, Ga 4p, Ge 4s and Ge 4p. A shell may have gaps between its marks, so its centre is a mean and needn't be a level. Weight in a distant band can pull a mark far out, and the centre too.", "Densities of states are of both spins, and are converged to about 5%, except beside narrow peaks and in dips. Those at the Fermi level are averaged over about 0.1 eV, so beside a steep edge they take in its tail.", "The rest of the states lies in shells that aren't named, such as most elements' outer s, or in no orbital, as between the atoms. Most metals' empty p shells aren't projected on, so their neighbours' counts and shares take in part of that weight.", "These states are calculated without spin–orbit coupling, which would split Pt 5d."], "structure": {"cell": {"a": 5.967}, "sites": [["Pt", "4a", 0, 0, 0], ["Ga", "4c", 0.25, 0.25, 0.25], ["Ge", "4d", 0.75, 0.75, 0.75]], "relaxed_in": "r²SCAN", "starting_structure": "a calculated one from the Open Quantum Materials Database"}, "values": {"filled_shells": {"Pt 5d": {"electrons_per_atom": 8.9, "centre_eV": -4.15, "lower_mark_eV": -6.2, "upper_mark_eV": -2.2}, "Ga 4s": {"electrons_per_atom": 1.2, "centre_eV": -6.69, "lower_mark_eV": -10.1, "upper_mark_eV": -1.6}, "Ga 4p": {"electrons_per_atom": 1.9, "centre_eV": -4.42, "lower_mark_eV": -10.2, "upper_mark_eV": -0.7}, "Ge 4s": {"electrons_per_atom": 1.4, "centre_eV": -8.65, "lower_mark_eV": -11.2, "upper_mark_eV": -1.8}, "Ge 4p": {"electrons_per_atom": 2.6, "centre_eV": -4.05, "lower_mark_eV": -7.8, "upper_mark_eV": -0.7}}, "states_at_the_fermi_level_per_eV_per_atom": 0.31, "mean_states_per_eV_per_atom_in_ranges_from_the_fermi_level": {"−1.5 to 0 eV": 0.42, "−0.3 to 0 eV": 0.33, "0 to 0.3 eV": 0.3, "0 to 1.5 eV": 0.24}, "shares_at_the_fermi_level_percent": {"Ge 4p": 40, "Ga 4p": 27, "Pt 5d": 16, "Ga 4s": 5, "Ge 4s": 5, "the rest": 7}, "states_at_the_fermi_level_per_eV_per_atom_of_its_element": {"Pt 5d": 0.15, "Ga 4s": 0.051, "Ga 4p": 0.25, "Ge 4s": 0.044, "Ge 4p": 0.38}}, "ground_state": {"method": "r²SCAN", "program": "our DFT code", "energy_above_hull_meV_per_atom": 0, "magnetic_order": "none"}, "notes_on_the_results": {"notes": ["Within 1.5 eV of the Fermi level the density of states, per eV and atom and averaged over about 0.1 eV, is highest (0.54) at −1.10 eV. Within 1.5 eV of the Fermi level it is lowest (0.19) at +0.80 eV."]}, "run_times": {"this_property": ["Our DFT code, r²SCAN single point with density of states (3 atoms, 10×10×10 k-mesh, 19×19×19 k-mesh for the density of states): 15 s on 4 vCPUs (AMD EPYC)."]}}